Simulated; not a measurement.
{"material": "amorphous SiO₂/largely crystalline HfO₂ with an oxide layer of 75% Ta and 25% Li", "family": "dipole layers between amorphous silica and largely crystalline hafnia", "design": {"dopant": "Li", "codopant": "Ta", "share": 75}, "added_cations_1e14_per_cm2": {"Li": 1.81, "Ta": 5.44}, "method": "Learned potentials made this structure. NEP89 quenched the two films, and PET-MAD relaxed them, and then, with every mass set to 25 u, melted the middle of the stack at 5000 K, held it at 3200 K for 4.5 ps, cooled it to 1400 K in 9 ps and then to 100 K, and relaxed it. r²SCAN at 500 eV (PAW, Γ point, dipole correction) then relaxed it for up to 12 steps, towards 0.12 eV/Å. Atoms tagged 0 stayed where the potentials put them, and those tagged 2 moved as one body. The undoped stacks' and crystalline oxides' values were calculated beforehand in the DFT code, with the same PAW files. A threshold shift is the vacuum step of a blank, which is the same stack with a layer of HfO₂, less this stack's.", "check_against_measurements": "This method missed its check: for six elements, differences between mean shifts were 0.32 V off, where 0.25 was allowed and predicting no change gives 0.44. That supports a large change's direction, and not its size. The other quantities are unchecked. No measured shift was compared for Li.", "limits": "There is no silicon channel, gate metal or fixed charge, and the layer was put at the interface by hand. The potentials have no explicit long-range electrostatics. PET-MAD's energies favour large dipoles more than r²SCAN's do, so it probably exaggerates differences between layers. The slab's free faces can set its gap. The melt's height is fixed by an assumed volume for each oxide, which the added thickness mostly repeats.", "note": "This is one small glass. Its step scatters from glass to glass by 0.6 to 1.2 V, depending on the layer, so only the mean of many is a prediction. A state's shares are as the DFT code divides it among the atoms, and another division would give other shares.", "zero_of_the_shifts": "The blank only adds HfO₂ to HfO₂, which should shift nothing, yet its vacuum step lies 0.26 ± 0.05 V from that of the stack with no layer, for an unknown cause. So the zero of these shifts is unsure by about that much, and those from the blank were mostly more negative than the measured ones.", "threshold_shift_of_all_cells_V": {"mean": -0.517, "standard_error": 0.08, "cells": 126, "mean_from_the_stack_with_no_layer": -0.257}, "r2SCAN": {"vacuum_step_hafnia_less_silica_eV": -0.762, "slab_gap_eV": 3.812, "highest_filled_state_shares": {"O": 0.92, "Si": 0.0, "Hf": 0.07, "Li": 0.0, "Ta": 0.01}, "lowest_empty_state_shares": {"O": 0.37, "Si": 0.0, "Hf": 0.11, "Li": 0.0, "Ta": 0.52}, "threshold_shift_V": -0.504, "largest_force_left_eV_per_angstrom": 0.117, "dopants": {"Li": {"effective_coordination_number": 2.79, "oxygen_bond_angstrom": 1.912, "share_of_its_oxygens_on_Si": 0.33, "share_of_its_oxygens_on_Hf": 0.5}, "Ta": {"effective_coordination_number": 5.3, "oxygen_bond_angstrom": 1.944, "share_of_its_oxygens_on_Si": 0.21, "share_of_its_oxygens_on_Hf": 0.64}}, "Si_O_Si_bridges": 43, "oxygens_on_one_Si": 10, "O_O_bonds": 0}, "structure_from_the_learned_potentials": {"cell_angstrom": [10.5, 10.5, 29.0], "elements": "O O Si O O O O O O Si Si O Si Si Si O O O Si O O O Si O O O Si Si O O Si O O O Si O Si O O Si O O O O O Si O Si O Si Si O O Si Si Si O O O O O Si O O O O Si Si O O O O Hf O O Hf Hf O O Hf O O O Hf O O O O O O O O O Hf O O O Hf Hf O O Hf O Hf O O Hf O Hf O Hf O O O Hf O Hf Hf O O O O O Hf Hf O Hf Hf Hf Hf O O O O O O Hf O O O O Hf O O Li O O O Ta Ta O O Ta O O O O O Ta O Li O O O O O Ta Ta", "tags": "011110111000001011111011111000010110111000100010011000110110111011010101211221211111222112112222112221111222212121111222221121121111112211222222111111111111111111111111", "positions_angstrom": [[4.499, 5.243, 7.911], [1.839, 2.779, 9.768], [2.71, 3.76, 13.494], [5.632, 1.141, 15.04], [1.544, 0.565, 11.034], [5.368, 9.921, 7.741], [0.488, 3.784, 16.95], [10.448, 2.674, 11.626], [10.362, 6.502, 10.105], [0.792, 3.009, 8.562], [7.914, 2.068, 6.287], [8.447, 5.785, 8.421], [2.76, 0.124, 5.547], [0.438, 2.083, 5.777], [8.827, 6.014, 9.966], [2.792, 8.955, 5.134], [1.604, 7.046, 12.055], [7.719, 7.081, 10.445], [1.315, 7.104, 10.423], [6.039, 5.615, 11.844], [2.388, 2.535, 12.466], [0.823, 3.657, 5.392], [2.367, 9.751, 10.585], [5.962, 1.086, 9.762], [3.185, 9.157, 11.853], [7.993, 2.14, 10.908], [1.436, 2.16, 11.223], [3.788, 9.513, 7.935], [1.086, 4.467, 7.843], [6.609, 2.054, 5.282], [2.963, 7.455, 5.964], [4.177, 4.58, 10.261], [4.731, 3.863, 5.657], [3.801, 4.712, 12.795], [4.023, 5.875, 9.327], [4.02, 1.155, 5.128], [2.369, 8.263, 12.921], [1.262, 8.684, 10.06], [6.345, 0.764, 12.431], [8.201, 5.135, 6.964], [9.337, 1.757, 5.534], [6.716, 5.608, 6.395], [8.719, 4.662, 10.866], [8.079, 3.522, 6.991], [2.84, 0.066, 7.166], [6.01, 0.874, 8.157], [5.074, 7.031, 9.852], [5.057, 2.26, 5.815], [9.622, 5.495, 6.193], [9.212, 3.137, 10.673], [6.452, 1.751, 11.154], [3.342, 8.028, 7.442], [1.396, 0.926, 5.087], [5.08, 5.308, 6.382], [4.923, 4.461, 11.671], [6.211, 7.01, 11.025], [7.493, 1.018, 7.478], [5.595, 3.014, 11.662], [1.113, 9.175, 13.411], [1.676, 6.366, 5.981], [2.498, 6.399, 9.566], [6.82, 1.085, 13.981], [9.796, 3.006, 9.176], [4.261, 6.503, 5.584], [3.497, 9.883, 9.471], [8.814, 7.844, 12.948], [0.707, 5.04, 6.331], [9.07, 2.844, 14.88], [0.707, 1.94, 7.359], [3.308, 7.718, 14.077], [5.08, 1.998, 7.428], [6.087, 8.212, 12.11], [9.031, 4.582, 22.374], [5.427, 10.117, 20.315], [3.967, 7.272, 18.248], [3.779, 1.995, 23.48], [7.279, 1.996, 23.482], [0.475, 9.131, 18.482], [5.528, 5.944, 23.855], [0.958, 0.278, 14.613], [2.054, 7.206, 19.98], [4.89, 5.69, 15.606], [6.588, 6.512, 17.545], [0.391, 0.318, 19.769], [0.275, 8.718, 22.098], [9.032, 3.139, 23.904], [3.779, 8.717, 22.095], [3.206, 2.383, 17.25], [2.737, 0.382, 15.302], [3.783, 5.996, 21.896], [5.039, 8.997, 16.369], [7.772, 2.409, 13.983], [7.273, 8.716, 22.097], [9.024, 9.83, 22.381], [7.277, 5.997, 21.896], [9.024, 0.696, 23.854], [10.366, 4.124, 19.352], [0.367, 6.09, 19.684], [5.527, 9.834, 22.384], [7.284, 3.467, 22.088], [2.028, 3.137, 23.898], [1.803, 3.283, 18.592], [2.054, 1.845, 19.874], [3.679, 5.909, 19.72], [0.021, 1.689, 18.376], [0.279, 5.998, 21.895], [5.532, 4.584, 22.373], [5.528, 0.699, 23.861], [0.276, 7.241, 23.484], [10.386, 9.839, 15.882], [3.778, 7.242, 23.484], [2.102, 8.28, 16.647], [9.023, 8.385, 23.909], [9.07, 6.709, 19.969], [6.178, 3.147, 18.782], [2.072, 4.686, 20.216], [7.224, 6.383, 19.454], [0.277, 1.994, 23.478], [2.027, 5.942, 23.851], [3.781, 3.466, 22.086], [2.027, 0.695, 23.851], [0.275, 0.747, 21.895], [0.17, 6.983, 15.148], [7.174, 10.479, 19.346], [7.274, 7.241, 23.485], [5.56, 1.213, 18.248], [4.295, 0.703, 16.474], [2.027, 9.829, 22.379], [3.779, 7.356, 15.953], [2.515, 8.668, 18.625], [6.881, 8.378, 19.07], [7.911, 2.009, 19.109], [5.604, 5.203, 20.034], [3.432, 4.596, 18.204], [3.785, 0.747, 21.897], [2.027, 8.385, 23.907], [3.977, 0.98, 19.802], [2.155, 9.902, 20.3], [7.275, 0.747, 21.898], [0.279, 3.467, 22.084], [5.524, 8.388, 23.913], [2.031, 4.581, 22.373], [9.028, 5.944, 23.853], [5.53, 3.141, 23.899], [10.494, 7.492, 13.323], [5.707, 3.616, 16.9], [4.91, 2.692, 20.152], [7.424, 10.127, 17.398], [0.605, 5.19, 15.6], [9.209, 3.105, 18.144], [8.57, 2.648, 16.434], [0.396, 6.366, 17.656], [4.0, 4.169, 16.343], [3.462, 3.18, 14.801], [6.881, 7.57, 15.088], [7.723, 10.234, 14.238], [8.72, 7.91, 16.898], [9.405, 4.445, 14.873], [0.024, 8.177, 16.764], [9.035, 10.151, 20.215], [6.754, 5.586, 15.905], [1.366, 4.521, 13.951], [2.478, 5.551, 16.05], [10.342, 1.923, 14.501], [3.423, 10.354, 18.142], [7.864, 4.476, 18.64], [6.834, 8.374, 17.028], [7.311, 8.514, 13.552]]}, "structure_after_r2SCAN": {"cell_angstrom": [10.5, 10.5, 29.0], "elements": "O O Si O O O O O O Si Si O Si Si Si O O O Si O O O Si O O O Si Si O O Si O O O Si O Si O O Si O O O O O Si O Si O Si Si O O Si Si Si O O O O O Si O O O O Si Si O O O O Hf O O Hf Hf O O Hf O O O Hf O O O O O O O O O Hf O O O Hf Hf O O Hf O Hf O O Hf O Hf O Hf O O O Hf O Hf Hf O O O O O Hf Hf O Hf Hf Hf Hf O O O O O O Hf O O O O Hf O O Li O O O Ta Ta O O Ta O O O O O Ta O Li O O O O O Ta Ta", "tags": "011110111000001011111011111000010110111000100010011000110110111011010101211221211111222112112222112221111222212121111222221121121111112211222222111111111111111111111111", "positions_angstrom": [[4.499, 5.243, 7.911], [1.832, 2.672, 9.75], [2.811, 3.4, 13.557], [5.734, 0.449, 15.105], [1.554, 0.394, 11.014], [5.368, 9.921, 7.741], [0.631, 3.034, 17.098], [10.494, 2.542, 11.621], [10.388, 6.328, 10.107], [0.792, 3.009, 8.562], [7.914, 2.068, 6.287], [8.447, 5.785, 8.421], [2.76, 0.124, 5.547], [0.438, 2.083, 5.777], [8.838, 5.895, 9.982], [2.792, 8.955, 5.134], [1.724, 6.709, 12.02], [7.728, 6.946, 10.498], [1.35, 6.901, 10.423], [6.08, 5.371, 11.861], [2.488, 2.324, 12.385], [0.823, 3.657, 5.392], [2.387, 9.564, 10.642], [6.003, 1.015, 9.766], [3.167, 8.933, 11.928], [8.035, 2.013, 10.97], [1.466, 1.995, 11.198], [3.788, 9.513, 7.935], [1.086, 4.467, 7.843], [6.609, 2.054, 5.282], [2.963, 7.455, 5.964], [4.195, 4.433, 10.298], [4.731, 3.863, 5.657], [3.854, 4.45, 12.895], [4.051, 5.744, 9.378], [4.02, 1.155, 5.128], [2.446, 7.895, 12.951], [1.288, 8.489, 10.129], [6.411, 0.522, 12.436], [8.201, 5.135, 6.964], [9.337, 1.757, 5.534], [6.716, 5.608, 6.395], [8.713, 4.54, 10.875], [8.079, 3.522, 6.991], [2.84, 0.066, 7.166], [6.01, 0.874, 8.157], [5.077, 6.889, 9.969], [5.057, 2.26, 5.815], [9.622, 5.495, 6.193], [9.239, 3.02, 10.7], [6.504, 1.57, 11.211], [3.342, 8.028, 7.442], [1.396, 0.926, 5.087], [5.08, 5.308, 6.382], [4.932, 4.243, 11.715], [6.24, 6.801, 11.111], [7.493, 1.018, 7.478], [5.597, 2.796, 11.716], [1.146, 8.67, 13.542], [1.676, 6.366, 5.981], [2.517, 6.246, 9.515], [6.896, 0.572, 14.009], [9.8, 2.971, 9.185], [4.261, 6.503, 5.584], [3.491, 9.76, 9.5], [8.915, 7.204, 13.071], [0.707, 5.04, 6.331], [9.172, 2.226, 15.039], [0.707, 1.94, 7.359], [3.388, 7.257, 14.077], [5.08, 1.998, 7.428], [6.156, 7.904, 12.298], [9.166, 3.695, 22.523], [5.554, 9.28, 20.446], [4.174, 6.517, 18.45], [3.914, 1.108, 23.629], [7.414, 1.109, 23.631], [0.632, 8.337, 18.662], [5.663, 5.058, 24.004], [1.045, -0.306, 14.813], [2.174, 6.394, 20.084], [4.998, 5.061, 15.729], [6.856, 5.723, 17.677], [0.553, -0.502, 19.926], [0.41, 7.832, 22.247], [9.167, 2.253, 24.053], [3.914, 7.831, 22.244], [3.323, 1.696, 17.251], [2.854, -0.29, 15.422], [3.918, 5.109, 22.045], [5.108, 8.262, 16.516], [7.838, 1.901, 14.16], [7.408, 7.83, 22.246], [9.159, 8.944, 22.53], [7.412, 5.111, 22.045], [9.16, -0.191, 24.003], [10.511, 3.338, 19.491], [0.493, 5.29, 19.829], [5.662, 8.948, 22.533], [7.419, 2.581, 22.237], [2.163, 2.251, 24.046], [1.94, 2.493, 18.716], [2.232, 1.04, 19.979], [3.811, 5.114, 19.864], [0.147, 0.895, 18.564], [0.415, 5.112, 22.044], [5.667, 3.697, 22.522], [5.663, -0.188, 24.01], [0.411, 6.354, 23.633], [10.549, 9.219, 16.113], [3.913, 6.355, 23.633], [2.239, 7.532, 16.811], [9.158, 7.499, 24.058], [9.212, 5.932, 20.132], [6.299, 2.382, 18.913], [2.206, 3.865, 20.365], [7.371, 5.579, 19.617], [0.413, 1.108, 23.627], [2.162, 5.056, 24.0], [3.917, 2.58, 22.235], [2.162, -0.191, 24.0], [0.41, -0.14, 22.044], [0.311, 6.361, 15.306], [7.328, 9.671, 19.557], [7.409, 6.355, 23.634], [5.617, 0.506, 18.348], [4.437, -0.035, 16.6], [2.162, 8.943, 22.528], [3.854, 6.703, 15.921], [2.718, 7.888, 18.763], [7.037, 7.573, 19.257], [8.023, 1.195, 19.231], [5.73, 4.388, 20.14], [3.53, 3.834, 18.342], [3.92, -0.14, 22.046], [2.162, 7.498, 24.056], [4.144, 0.183, 19.971], [2.311, 9.077, 20.457], [7.41, -0.139, 22.047], [0.415, 2.581, 22.233], [5.66, 7.502, 24.062], [2.166, 3.695, 22.522], [9.163, 5.058, 24.002], [5.665, 2.255, 24.048], [10.619, 6.813, 13.459], [5.81, 2.974, 17.043], [5.194, 1.826, 20.397], [7.459, 9.371, 17.595], [0.692, 4.558, 15.847], [9.342, 2.301, 18.305], [8.722, 1.885, 16.583], [0.45, 5.608, 17.755], [4.1, 3.492, 16.448], [3.601, 2.686, 14.778], [6.978, 7.008, 15.228], [7.863, 9.738, 14.136], [8.835, 7.292, 17.007], [9.502, 3.825, 15.114], [0.142, 7.51, 16.916], [9.184, 9.327, 20.366], [6.84, 4.832, 16.036], [1.447, 4.053, 14.11], [2.608, 4.887, 16.217], [10.434, 1.334, 14.573], [3.511, 9.636, 18.27], [8.015, 3.661, 18.856], [6.918, 7.608, 17.208], [7.457, 7.95, 13.699]]}, "run_times": ["melt and quench of 2 cells with the learned potential PET-MAD, 64 runs (168 atoms): 2,199 to 11,601 s each on 4 vCPUs (AMD EPYC, Intel Xeon).", "r²SCAN relaxation, 127 runs (168 atoms): 124 to 690 s each on 16 vCPUs (AMD EPYC, Intel Xeon).", "HSE06 single point, 4 runs (168 atoms): 436 to 1,161 s each on 16 vCPUs (AMD EPYC, Intel Xeon)."]}